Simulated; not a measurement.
{"series": "The resistance of the Σ33 (554)[1-10] symmetric tilt boundary in cubic conductors", "what_changes": "the conductor, and with it any crystal structure and the boundary's lowest form, such as which element lies on its plane", "about": "These values are gathered from the members' own records, and the series may have further members that aren't given here. A pair of members is compared in the methods that have both. The methods disagree on it if two put it in opposite orders, each by more than any stated margin, and it's otherwise too close to tell if one is within that margin. Signs are counted likewise. A percentage is null where the mean size is within the margin. Agreement between methods doesn't show that they're right.", "quantities": [{"quantity": "the specific resistance at 300 K, in fΩ m²", "methods_and_checks": [{"for": ["Cu (fcc)", "Al (fcc)", "Mo (bcc)", "Nb (bcc)"], "about": "Landauer transmission from plane-wave DFT, in r²SCAN, PBEsol and LAK (the meta-GGA of Lebeda, Aschebrock and Kümmel), across one flat, ordered boundary that r²SCAN relaxed from potentials' proposals. The resistance leaves out the perfect crystals' ballistic one. This method missed its lab check. As a share of what measured polycrystals show for each boundary crossed, which is itself uncertain by up to twofold, the median resistance of clean coincidence boundaries was about 90% in Al, 20% in Cu and 20% in Ni. Against less certain measurements it was about 50% in Au and 80% in Mo. Aluminium's coherent twin resisted 9 times as much as in its one measurement, in each of two programs. Earlier studies by this method missed too, as real boundaries in bulk metals resisted more than the calculated ones."}, {"for": ["Ta (bcc)", "W (bcc)"], "about": "Landauer transmission from plane-wave DFT, in r²SCAN, PBEsol, LAK (the meta-GGA of Lebeda, Aschebrock and Kümmel) and PBEsol+SOC (with spin–orbit coupling), across one flat, ordered boundary that r²SCAN relaxed from potentials' proposals. The resistance leaves out the perfect crystals' ballistic one. This method missed its lab check. As a share of what measured polycrystals show for each boundary crossed, which is itself uncertain by up to twofold, the median resistance of clean coincidence boundaries was about 90% in Al, 20% in Cu and 20% in Ni. Against less certain measurements it was about 50% in Au and 80% in Mo. Aluminium's coherent twin resisted 9 times as much as in its one measurement, in each of two programs. Earlier studies by this method missed too, as real boundaries in bulk metals resisted more than the calculated ones."}, {"for": ["V (bcc)"], "about": "The resistance leaves out the perfect crystals' ballistic one. This method missed its lab check. As a share of what measured polycrystals show for each boundary crossed, which is itself uncertain by up to twofold, the median resistance of clean coincidence boundaries was about 90% in Al, 20% in Cu and 20% in Ni. Against less certain measurements it was about 50% in Au and 80% in Mo. Aluminium's coherent twin resisted 9 times as much as in its one measurement, in each of two programs. Earlier studies by this method missed too, as real boundaries in bulk metals resisted more than the calculated ones."}], "members": [{"member": "Cu (fcc)", "r²SCAN": 0.113, "PBEsol": 0.114, "LAK": 0.115}, {"member": "Al (fcc)", "r²SCAN": 0.297, "PBEsol": 0.261, "LAK": 0.306}, {"member": "Mo (bcc)", "note": "In the transmission's longer slab r²SCAN leaves a force of 0.11 eV/Å on a relaxed atom.", "r²SCAN": 0.828, "PBEsol": 0.792, "LAK": 0.872}, {"member": "Nb (bcc)", "note": "In the transmission's longer slab r²SCAN leaves a force of 0.11 eV/Å on a relaxed atom.", "r²SCAN": 0.533, "PBEsol": 0.516, "LAK": 0.551}, {"member": "Ta (bcc)", "r²SCAN": 0.65, "PBEsol": 0.612, "LAK": 0.709, "PBEsol+SOC": 0.624}, {"member": "V (bcc)"}, {"member": "W (bcc)", "note": "In the transmission's longer slab r²SCAN leaves a force of 0.11 eV/Å on a relaxed atom.", "r²SCAN": 1.6, "PBEsol": 1.44, "LAK": 1.98, "PBEsol+SOC": 1.62}]}]}